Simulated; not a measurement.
{"formula": "SrGdAgS3", "space_group": "C2/m", "property": "lattice thermal conductivity", "of": {"temperature_K": 300}, "method": {"name": "harmonic phonons by finite displacements in r²SCAN", "program": "Our DFT code for the forces and phonopy 4.13 for the interpolation, with our own scripts for the force constants and sums", "known_error": "In our tests of r²SCAN, 11 of 136 crystals with a measured structure had an imaginary mode, and in 7 crystals whose lowest mode was at 20i to 73i cm⁻¹, VASP's lay within 9 cm⁻¹ of it."}, "notes": ["Wavevectors q are in the reciprocal axes of the conventional cell.", "The remaining notes are on the crystal's structure and ground state.", "The gap in r²SCAN is typically 20 to 30% too narrow, by our tests.", "r²SCAN can choose the wrong magnetic order, or give one to a crystal that really has none."], "values": {"conductivity_W_per_m_K": null}, "structure": {"cell": {"a": 17.426, "b": 3.998, "c": 8.376, "beta": 103.72}, "sites": [["Ag", "4i", 0.021, 0, 0.7112], ["Sr", "4i", 0.3673, 0, 0.9294], ["Gd", "4i", 0.3356, 0, 0.4124], ["S", "2a", 0, 0, 0], ["S", "2d", 0, 0.5, 0.5], ["S", "4i", 0.172, 0, 0.3599], ["S", "4i", 0.1797, 0, 0.8221]], "relaxed_in": "r²SCAN", "starting_structure": "a calculated one from the Open Quantum Materials Database"}, "ground_state": {"method": "r²SCAN", "program": "our DFT code", "energy_above_hull_meV_per_atom": 0, "magnetic_order": "antiferromagnetic"}, "notes_on_the_results": {"notes": ["No conductivity was calculated, since the Boltzmann equation needs every phonon to be real.", "There are imaginary modes at 1 of the 6 wavevectors that were calculated. The lowest calculated mode is 12i cm⁻¹ at q = (1/2, 1/2, 1/2). It has 92% of its kinetic energy on Ag, and moves the atoms mostly along b. Ag moves furthest. So the crystal would probably distort at 0 K, unless zero-point motion prevents it. Heat can make such a structure stable, which harmonic phonons can't show."]}, "run_times": {"this_property": ["Our DFT code, r²SCAN single point, 106 runs (spin-polarised): from 15 s (12 atoms, 112 k-points) to 3.9 min (24 atoms, 56 k-points) on 16 vCPUs, summing to 2.0 h.", "Our DFT code, PBEsol single point (12 atoms, 36 k-points, spin-polarised): 19 s on 4 vCPUs (Intel Xeon).", "Our DFT code, PBEsol single point, 2 runs (12 atoms, spin-polarised): 22 s (160 k-points) and 38 s (192 k-points) on 16 vCPUs (Intel Xeon).", "Our DFT code, PBEsol relaxation (12 atoms, 80 k-points, spin-polarised, 6 steps): 47 s on 16 vCPUs (Intel Xeon).", "Our DFT code, PBEsol single point with band energies, 3 runs (12 atoms, 160 k-points, spin-polarised): from 10 s (bands at 11 k-points) to 24 s (bands at 156 k-points) on 16 vCPUs (AMD EPYC), summing to 45 s.", "Our DFT code, PBEsol DFPT permittivity and Born charges with their ground state (12 atoms, 160 k-points, further k-points of its own for the field's response, spin-polarised): 87 s on 16 vCPUs (AMD EPYC).", "phonopy, phonon spectrum and thermal properties from given force constants (12 atoms): 5 s on 4 vCPUs (AMD EPYC).", "phonopy, phonon density of states from given force constants (12 atoms): 3 s on 4 vCPUs (AMD EPYC).", "Together these used 33 vCPU-hours."]}}